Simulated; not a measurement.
{"formula": "RbCdVBr6", "space_group": "C2", "property": "band gap", "method": {"name": "HSE06, without phonons or spin–orbit coupling", "program": "dft", "known_error": "In our tests on 44 magnetic insulators of 3d metals, HSE06 missed the measured gap, mostly an edge of absorption, by 0.7 eV on average, and was usually too wide."}, "notes": ["Whether the gap is direct is judged in the zone of the magnetic cell, which is twice as large as the crystal's primitive cell and folds its bands.", "Excitations within a partly filled d shell can absorb light far below this gap.", "The remaining notes are on the crystal's structure and ground state.", "The crystal's structure is within 0.1 Å of space group P312.", "r²SCAN+U+rVV10 can choose the wrong magnetic order, or give one to a crystal that really has none.", "With a U, an order of the d orbitals can distort a crystal far more than it really does."], "caution": "The crystal's structure or ground state is in some doubt; see the notes after the results.", "values": {"band_gap_eV": 2.75, "gap_type": "indirect", "least_direct_gap_eV": 2.79, "sizes_of_the_largest_moments_within_atomic_spheres_μB": {"V": 1.84}}, "structure": {"cell": {"a": 6.904, "b": 11.981, "c": 7.375, "beta": 90.44}, "sites": [["Rb", "2a", 0, 0, 0], ["Cd", "2b", 0, 0.3331, 0.5], ["V", "2b", 0, 0.6675, 0.5], ["Br", "4c", 0.1232, 0.5106, 0.7084], ["Br", "4c", 0.1677, 0.8081, 0.706], ["Br", "4c", 0.1999, 0.178, 0.7031]], "relaxed_in": "r²SCAN+U+rVV10 (U = 1 eV on V)", "starting_structure": "a calculated one from the Alexandria database"}, "ground_state": {"method": "r²SCAN+U+rVV10", "program": "dft", "energy_above_hull_meV_per_atom": 48, "band_gap_eV": 1.5, "magnetic_order": "antiferromagnetic"}, "notes_on_the_results": {"notes": ["The remaining notes are on the crystal's structure and ground state.", "The crystal's relaxation began in space group P312 with 9 atoms in the primitive cell, and didn't keep that symmetry."]}, "run_times": {"this_property": ["HSE06 single point with band energies (18 atoms, 12 k-points, bands at 6 k-points, spin-polarised): 90 s on 32 vCPUs (Intel Xeon)."]}}